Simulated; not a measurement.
{"material": "amorphous C₅₀H₅₀ at 1.337 g/cm³", "family": "covalent amorphous films", "design": {"base": "C", "second": "H", "second_percent": 50, "third": null, "third_percent": 0, "fourth": null, "fourth_percent": 0, "packing": 60}, "nominal_atomic_percent": {"C": 50.0, "H": 50.0}, "method": "Learned potentials (NEPs) cooled 6 melts of about 152 atoms (starting temperature 3100 to 4000 K) at 7.9 to 35 K/ps, at the design's density. Of several coolings of each, the amorphous one of lowest energy was annealed by the learned potential PET-MAD. The amorphous ones were 5 from NEP89. r²SCAN+rVV10 then relaxed each glass's atoms at 0 K. Springs hindered gas molecules from forming while it was hot, and where there is Si they also hinder any O from bonding to C or H. The density is an input. So fast a quench leaves far more dangling bonds than a real film has, and the composition may really crystallise or unmix. VASP then calculated the cells in r²SCAN+rVV10 at one k-point, without spin. A cell counts as relaxed if no force is over 0.15 eV/Å. A learned potential proposes how the ions follow a strain or a field, and directions in which it slides are pinned. That can leave one cell's modulus a fifth too high. The moduli are Voigt's averages, an upper bound. Neighbours are counted within 0.4 Å of the sum of their covalent radii but not across four-membered rings, and their means are over the atoms other than hydrogen. The mean bond length averages each kind of bond's median, and leaves out bonds to hydrogen. The formation energy is from the elements' crystals and molecules, whose runs had their own cutoff and k-meshes, with no correction. The electrons' responses are plain r²SCAN's. The spectrum is of independent electrons on a finer mesh, with the empty bands raised by HSE06's shift. The index is at 633 nm, from ε∞ in a finite field, with that spectrum's dispersion. A defect's absorption can pull a cell's index below √ε∞.", "check_against_measurements": {"summary": "Against measurements on deposited films, at their measured densities, this method's mean error, and its root-mean-square error in a change, were: Young's modulus 15% high and 31% (9 cases, and 4 with no value); index 31% high and 76% (10 cases, and 7 with no value); dielectric constant κ 4% low and 23% (13 cases, and 1 with no value). Over amorphous materials of all sorts, they were 1% high and 2% for 50 bond lengths, and 1% high and 13% for 53 coordination numbers. The index did no better than predicting no change. No formation energy or thermal conductivity was compared.", "properties": {"Young's modulus": {"bar": "missed, with an error in a change of 31%, against a bar of 22% and 143% for predicting no change", "least_change_taken_as_resolved": "37%"}, "dielectric constant κ": {"bar": "missed, with an error in a change of 23%, against a bar of 15% and 40% for predicting no change", "least_change_taken_as_resolved": "27%"}, "mean bond length": {"bar": "missed, with an error in a change of 2.7% among films, against a bar of 2% and 22% for predicting no change", "least_change_taken_as_resolved": "4%"}, "mean coordination number": {"bar": "missed, with an error in a change of 13% (15% among films), against a bar of 10% and 69% for predicting no change", "least_change_taken_as_resolved": "17%"}}, "failed": {"refractive index": "an error in a change of 76%, against a bar of 3.5% and 18% for predicting no change"}}, "caution": "Some of these results are doubtful; see the notes after them.", "density_g_per_cm3": {"mean": 1.337, "standard_error": 0.0, "cells": 4}, "youngs_modulus_gpa": {"mean": 35.268, "standard_error": 1.651, "cells": 4}, "mean_coordination": {"mean": 3.342, "standard_error": 0.032, "cells": 4}, "mean_bond_length_angstrom": {"mean": 1.462, "standard_error": 0.017, "cells": 4}, "formation_energy_ev_per_atom": {"mean": 0.039, "standard_error": 0.005, "cells": 4}, "pressure_gpa": {"mean": 1.359, "standard_error": 0.119, "cells": 4}, "reuss_lower_bound_on_youngs_modulus_gpa": 24.038, "neighbours": {"C": {"C": {"number": 2.342, "median_distance_angstrom": 1.462}, "H": {"number": 1.0, "median_distance_angstrom": 1.091}}, "H": {"C": {"number": 1.0, "median_distance_angstrom": 1.091}}}, "notes_on_the_results": {"remarks": ["1 of the 6 melts ended with crystallites or stacked layers, and is left out.", "At this density 1 of the 6 melts ended with a large hole, or with no network that runs through the cell in all three directions, and is left out.", "Cell 1 gave no response to a field. Its gap in r²SCAN is under 0.25 eV, which is too narrow for a finite field.", "Cell 2 gave no response to a field. Its gap in r²SCAN is under 0.25 eV, which is too narrow for a finite field.", "Cell 4 gave no response to a field. The electrons didn't reach self-consistency.", "The cells together hold free molecules, which a real film might lose: 3 C2H6, 1 CH4.", "HSE06's highest filled and lowest empty levels at Γ, which may be a defect's, lie 0.22, 0.36, 3.01 eV apart in the cells. It puts the six levels on each side of the gap 0.67 eV further apart, on average, than r²SCAN does."]}, "run_times": ["melt and quenches on learned NEPs in LAMMPS, and an anneal on PET-MAD-S 1.6, 6 runs (152 atoms): 7,470 to 9,000 s each on 4 vCPUs (AMD EPYC).", "r²SCAN+rVV10 relaxation in VASP, 4 runs (152 atoms): 888 to 2,367 s each on 16 vCPUs (AMD EPYC, Intel Xeon).", "a step, with no result, 3 runs: 76 to 2,284 s each on 16 vCPUs (AMD EPYC, Intel Xeon).", "r²SCAN+rVV10 elastic constants in VASP, 4 runs (152 atoms): 869 to 1,701 s each on 16 vCPUs (AMD EPYC, Intel Xeon).", "HSE06 levels in VASP, 3 runs (152 atoms): 109 to 944 s each on 16 vCPUs (AMD EPYC).", "r²SCAN optical spectrum in VASP, 3 runs (152 atoms): 436 to 809 s each on 16 vCPUs (AMD EPYC)."]}